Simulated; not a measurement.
{"formula": "Cr3MnIr12", "space_group": "P4/mmm", "property": "orbital make-up of the electronic states", "method": {"name": "r²SCAN, with Löwdin's projections of the states", "program": "our DFT code", "known_error": "In our tests on 61 crystals, our DFT code and VASP agreed within 0.05 eV on a centre and 1 point on a share nine times in ten, but another choice of orbitals often changes a share by 10 to 60% of itself, and typically moves a centre by 0.1 eV, or by 0.3 for an early metal's d and 0.7 for a metal's p."}, "notes": ["Our DFT code projects the states on free atoms' orbitals, made orthogonal by Löwdin's method, and our own script averages over energy, so counts and shares are approximate.", "A shell's centre is the mean energy of the middle 80% of its filled states, over all its element's atoms, and its marks are the means around their 10% and 90% points. Its count includes its share of the bonds, so a formally empty shell has one too.", "Energies are from the Fermi level, and states are counted down to −12 eV, or −17 for Cr 3d. A shell may have gaps between its marks, so its centre is a mean and needn't be a level. Weight in a distant band can pull a mark far out, and the centre too.", "Densities of states are of both spins, and are converged to about 5%, except beside narrow peaks and in dips. Those at the Fermi level are averaged over about 0.1 eV, so beside a steep edge they take in its tail.", "The rest of the states lies in shells that aren't named, such as most elements' outer s, or in no orbital, as between the atoms. Most metals' empty p shells aren't projected on, so their neighbours' counts and shares take in part of that weight.", "These states are calculated without spin–orbit coupling, which would split Ir 5d.", "The remaining notes are on the crystal's structure and ground state.", "r²SCAN puts the magnetic metals Cr, Fe and Co too low in energy beside many of their compounds, so one that has been made can seem unstable, most of all where that element is among its competing phases.", "r²SCAN can give a metal moments that are too large, or that the real one lacks, and can choose the wrong order."], "values": {"filled_shells": {"Cr 3d": {"electrons_per_atom": 5.0, "centre_eV": -2.5, "lower_mark_eV": -5.8, "upper_mark_eV": -0.6}, "Mn 3d": {"electrons_per_atom": 5.6, "centre_eV": -3.07, "lower_mark_eV": -5.6, "upper_mark_eV": -1.0}, "Ir 5d": {"electrons_per_atom": 7.8, "centre_eV": -3.72, "lower_mark_eV": -6.4, "upper_mark_eV": -1.0}}, "states_at_the_fermi_level_per_eV_per_atom": 0.67, "mean_states_per_eV_per_atom_in_ranges_from_the_fermi_level": {"−1.5 to 0 eV": 1.01, "−0.3 to 0 eV": 0.72, "0 to 0.3 eV": 0.65, "0 to 1.5 eV": 0.8}, "shares_at_the_fermi_level_percent": {"Ir 5d": 72, "Cr 3d": 17, "Mn 3d": 4, "the rest": 7}, "states_at_the_fermi_level_per_eV_per_atom_of_its_element": {"Cr 3d": 0.6, "Mn 3d": 0.43, "Ir 5d": 0.65}}, "structure": {"cell": {"a": 3.806, "c": 15.241}, "sites": [["Cr", "1a", 0, 0, 0], ["Cr", "2g", 0, 0, 0.2516], ["Mn", "1b", 0, 0, 0.5], ["Ir", "1c", 0.5, 0.5, 0], ["Ir", "1d", 0.5, 0.5, 0.5], ["Ir", "2h", 0.5, 0.5, 0.249], ["Ir", "4i", 0, 0.5, 0.1245], ["Ir", "4i", 0, 0.5, 0.3728]], "relaxed_in": "r²SCAN", "starting_structure": "a calculated one from the Alexandria database"}, "ground_state": {"method": "r²SCAN", "program": "our DFT code", "energy_above_hull_meV_per_atom": 1, "magnetic_order": "ferromagnetic"}, "notes_on_the_results": {"notes": ["Within 1.5 eV of the Fermi level the density of states, per eV and atom and averaged over about 0.1 eV, is highest (1.45) at −1.40 eV. Within 1.5 eV of the Fermi level it is lowest (0.64) at +0.10 eV."]}, "run_times": {"this_property": ["Our DFT code, r²SCAN single point with density of states (16 atoms, 243 k-points, 1,445-point k-mesh for the density of states, spin-polarised): 1.8 min on 16 vCPUs (Intel Xeon)."]}}